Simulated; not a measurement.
{"formula": "Li5YS4", "space_group": "Immm", "property": "effective masses", "method": {"name": "r²SCAN without spin–orbit coupling or phonons, as the bare bands' conductivity masses, averaged over each edge's carriers at 300 K", "program": "The DFT code and BoltzTraP2 26.3.1", "known_error": "In our tests against HSE06 with spin–orbit coupling, r²SCAN's mean masses were 8% off for the electrons of 12 semiconductors and 13% off for the holes of nine, which were mostly too light."}, "notes": ["A carrier's mass is the harmonic mean over directions.", "The distance to the next band is the least at one k-point, among the states within 0.1 eV of the edge.", "Values are capped at 50 mₑ. A heavier mass is only rough, and the interpolation's noise can make it far too light.", "Coordinates of k are in the reciprocal axes of the conventional cell.", "The remaining notes are on the crystal's structure and ground state.", "The gap in r²SCAN is typically 20 to 30% too narrow, by our tests."], "values": {"electron_mass_mₑ": 0.57, "electron_masses_by_direction_mₑ": {"along a": 0.32, "along b": 0.47, "along c": "over 50"}, "electron_density_of_states_mass_mₑ": 1.7, "effective_density_of_conduction_states_at_300_K_per_cm3": 5.4e+19, "conduction_bottom_at": "zone-boundary point k = (0, 0, 1)", "distance_to_the_next_conduction_band_eV": 1.26, "hole_mass_mₑ": 0.62, "hole_masses_by_direction_mₑ": {"along b": 0.26, "along a": 1.1, "along c": 6.0}, "hole_density_of_states_mass_mₑ": 1.7, "effective_density_of_valence_states_at_300_K_per_cm3": 5.6e+19, "valence_top_at": "near k = (0.15, 0, 0)", "distance_to_the_next_valence_band_eV": 0.3}, "structure": {"cell": {"a": 3.898, "b": 7.082, "c": 13.389}, "sites": [["Li", "2a", 0, 0, 0], ["Li", "8l", 0, 0.2126, 0.3214], ["Y", "2d", 0.5, 0, 0.5], ["S", "4h", 0, 0.2643, 0.5], ["S", "4j", 0.5, 0, 0.2909]], "relaxed_in": "r²SCAN", "starting_structure": "a calculated one from the Alexandria database"}, "ground_state": {"method": "r²SCAN", "program": "dft", "energy_above_hull_meV_per_atom": 44, "magnetic_order": "none"}, "notes_on_the_results": {"notes": ["Electrons, whose edge lies at the zone-boundary point k = (0, 0, 1): 0.32 mₑ along a, 0.47 along b and over 170 along c, with a harmonic mean of 0.57. Their density-of-states mass, with all bands and valleys, is 1.66 mₑ. At the edge's own wavevector, the next band lies 1.78 eV higher. Among the states within 0.1 eV of the edge, that vertical distance falls to about 1.26 eV."]}, "run_times": {"this_property": ["r²SCAN single point with band energies, 2 runs (10 atoms, 48 k-points): 7 s (bands at 1 k-point) and 13 s (bands at 60 k-points) on 4 vCPUs (Intel Xeon).", "r²SCAN single point with band energies, 5 runs (10 atoms, 48 k-points): from 5 s (bands at 253 k-points) to 16 s (bands at 226 k-points) on 16 vCPUs (Intel Xeon), summing to 53 s.", "BoltzTraP2, band interpolation and Boltzmann transport (10 atoms, 3 bands, 757 irreducible k-points): 23 s on 4 vCPUs (AMD EPYC).", "Together these used 17 vCPU-minutes."]}}